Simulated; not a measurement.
{"formula": "C18H10ClN3O3", "space_group": "P-1", "property": "relaxed structure and formation energy", "method": {"name": "r²SCAN+rVV10", "program": "dft", "known_error": "On molecular and organic crystals with hydrogen in our tests, none with a Hubbard U, it put 14 formation energies 0.1 eV per atom below their measured enthalpies, and made volumes 5% too small, on average. Its competing phases and elements may have used any of our builds. Put on one zero, their energies agreed within 0.13 meV per atom in nine of ten, but about one magnetic run in fifty ended in another state."}, "notes": ["The hull is built from a list of measured and predicted phases of these elements, in the same method. Most of those were relaxed by a learned potential and then loosely by DFT, which in a few left the potential's cell as it was.", "The formation energy leaves out zero-point energy, which matters with so much hydrogen, and in our tests those of compounds rich in N–H bonds lay 0.06 to 0.19 eV per atom below their measured enthalpies.", "The cohesive energy is relative to free atoms, and not to free molecules.", "An organic compound can lie far above the hull and still keep, since its bonds change only over high barriers.", "The groups are judged by their atoms' distances, and leave out bonds to metals.", "A label such as C1 counts that element's sites, in the structure's order.", "The formation energy is relative to graphite, H₂ molecules, O₂ molecules, N₂ molecules and Cl₂ molecules.", "Our list of phases has no other structure of this formula, so none was compared.", "In a crystal of molecules, the gap in r²SCAN+rVV10 was typically 35 to 45% narrower than by G₀W₀ in our tests."], "values": {"formation_energy_eV_per_atom": -0.049, "energy_above_hull_meV_per_atom": 366, "cohesive_energy_eV_per_atom": 5.37, "band_gap_eV": 2.81, "gap_is_direct": false, "least_direct_gap_eV": 2.86, "density_g_per_cm3": 1.58, "volume_Å3_per_atom": 10.59, "magnetic_order": "none", "covalent_groups_of_non_metals_per_formula_unit": {"C18H10ClN3O3": 1}, "dimensions_of_bonding": 0, "is_polar": false, "nearest_neighbours_Å": {"H–N": 1.03, "C–H": 1.08, "C–N": 1.15, "C–O": 1.22, "C–C": 1.38, "C–Cl": 1.74}, "neighbours": {"C1 and C3": "1 N at 1.15 Å and 1 C at 1.46 to 1.48 Å (N–C–C 177 to 180°)", "C2": "1 O at 1.22 Å, 1 N at 1.35 Å (O–C–N 128°) and 1 C at 1.56 Å", "C4, C6, C7, C8, C13, C14, C15 and C18": "1 H at 1.08 to 1.09 Å and 2 C at 1.38 to 1.40 Å (C–C–C 117 to 120°)", "C5 and C9": "1 O at 1.40 to 1.41 Å and 3 C at 1.46 to 1.59 Å", "C10": "2 C at 1.39 and 1.40 Å (122° apart) and 1 Cl at 1.74 Å", "C11 and C17": "3 C at 1.38 to 1.50 Å", "C12": "2 C at 1.38 and 1.40 Å and 1 N at 1.39 Å", "C16": "1 H at 1.09 Å, 2 O at 1.42 and 1.45 Å and 1 C at 1.50 Å", "H1": "1 N at 1.03 Å, facing 1 O at 1.78 Å (N–H···O 173°)", "H2, H3, H4, H5, H6, H7, H8, H9 and H10": "1 C at 1.08 to 1.09 Å", "O1": "1 C at 1.22 Å", "O2 and O3": "2 C at 1.40 to 1.45 Å (107 to 110° apart)", "N1 and N2": "1 C at 1.15 Å", "N3": "1 H at 1.03 Å and 2 C at 1.35 and 1.39 Å (C–N–C 112°)", "Cl": "1 C at 1.74 Å"}, "lowest_mixture_of_other_formulas": [{"formula": "C", "share_of_atoms": 0.482}, {"formula": "NH4HCO3", "space_group": "Pccn", "share_of_atoms": 0.214, "formation_energy_eV_per_atom": -0.965, "structure_is_from": "the Materials Project"}, {"formula": "NH4Cl", "space_group": "P-43m", "share_of_atoms": 0.171, "formation_energy_eV_per_atom": -0.706, "structure_is_from": "the Materials Project"}, {"formula": "NH4CH2O2N", "space_group": "Ibam", "share_of_atoms": 0.118, "formation_energy_eV_per_atom": -0.731, "structure_is_from": "the Materials Project"}, {"formula": "N2", "space_group": "P4_2/mnm", "share_of_atoms": 0.014, "formation_energy_eV_per_atom": -0.047, "structure_is_from": "the Materials Project"}], "energy_above_that_mixture_meV_per_atom": 366}, "structure": {"cell": {"a": 7.391, "b": 8.433, "c": 12.601, "alpha": 72.03, "beta": 87.98, "gamma": 82.68}, "sites": [["C", "2i", 0.0376, 0.0099, 0.3429], ["C", "2i", 0.1604, 0.98, 0.1263], ["C", "2i", 0.1906, 0.2556, 0.2715], ["C", "2i", 0.2077, 0.453, 0.5242], ["C", "2i", 0.2142, 0.072, 0.3031], ["C", "2i", 0.2146, 0.4492, 0.635], ["C", "2i", 0.2735, 0.5824, 0.4403], ["C", "2i", 0.2916, 0.5742, 0.6622], ["C", "2i", 0.3027, 0.0007, 0.2078], ["C", "2i", 0.335, 0.7235, 0.9432], ["C", "2i", 0.3497, 0.7069, 0.4679], ["C", "2i", 0.3511, 0.1594, 0.0229], ["C", "2i", 0.3606, 0.7019, 0.5791], ["C", "2i", 0.4086, 0.677, 0.0501], ["C", "2i", 0.4162, 0.8285, 0.851], ["C", "2i", 0.4273, 0.8465, 0.3808], ["C", "2i", 0.4239, 0.115, 0.1303], ["C", "2i", 0.4321, 0.2631, 0.9318], ["H", "2i", 0.1175, 0.0946, 0.9546], ["H", "2i", 0.148, 0.3559, 0.5027], ["H", "2i", 0.1573, 0.3503, 0.6992], ["H", "2i", 0.2649, 0.5862, 0.354], ["H", "2i", 0.2963, 0.5728, 0.7483], ["H", "2i", 0.3391, 0.5968, 0.1192], ["H", "2i", 0.3539, 0.8652, 0.769], ["H", "2i", 0.3769, 0.2943, 0.8485], ["H", "2i", 0.422, 0.7989, 0.5996], ["H", "2i", 0.4258, 0.1565, 0.6091], ["O", "2i", 0.0386, 0.8903, 0.1533], ["O", "2i", 0.3505, 0.0107, 0.3857], ["O", "2i", 0.3866, 0.8436, 0.2719], ["N", "2i", 0.1004, 0.0344, 0.6235], ["N", "2i", 0.1732, 0.4, 0.2465], ["N", "2i", 0.197, 0.0793, 0.0235], ["Cl", "2i", 0.134, 0.6485, 0.925]], "relaxed_in": "r²SCAN+rVV10", "before_relaxation": {"source": "a measured one from the Crystallography Open Database", "space_group": "P-1", "cell": {"a": 7.444, "b": 8.629, "c": 12.806, "alpha": 71.2, "beta": 87.4, "gamma": 83.87}, "sites": [["C", "2i", 0.0341, 0.006, 0.3433], ["C", "2i", 0.1563, 0.9838, 0.1261], ["C", "2i", 0.1955, 0.2493, 0.2719], ["C", "2i", 0.2095, 0.451, 0.5274], ["C", "2i", 0.213, 0.0678, 0.3021], ["C", "2i", 0.2162, 0.4489, 0.6359], ["C", "2i", 0.2735, 0.5798, 0.4419], ["C", "2i", 0.2907, 0.5747, 0.6596], ["C", "2i", 0.2967, 0.0016, 0.2073], ["C", "2i", 0.3323, 0.7267, 0.9402], ["C", "2i", 0.3467, 0.7059, 0.4662], ["C", "2i", 0.3563, 0.1586, 0.0238], ["C", "2i", 0.3572, 0.7027, 0.5749], ["C", "2i", 0.3994, 0.6802, 0.0467], ["C", "2i", 0.4181, 0.8308, 0.8495], ["C", "2i", 0.4212, 0.8462, 0.3767], ["C", "2i", 0.4234, 0.1133, 0.1308], ["C", "2i", 0.4419, 0.2612, 0.9342], ["H", "2i", 0.135, 0.093, 0.971], ["H", "2i", 0.1609, 0.364, 0.5112], ["H", "2i", 0.1702, 0.362, 0.6937], ["H", "2i", 0.2673, 0.5816, 0.3676], ["H", "2i", 0.2963, 0.5732, 0.7339], ["H", "2i", 0.3373, 0.6086, 0.1063], ["H", "2i", 0.3699, 0.8619, 0.7774], ["H", "2i", 0.3944, 0.2908, 0.862], ["H", "2i", 0.4095, 0.7877, 0.5914], ["H", "2i", 0.4442, 0.1639, 0.6176], ["O", "2i", 0.0316, 0.8971, 0.1525], ["O", "2i", 0.3473, 0.0052, 0.3834], ["O", "2i", 0.374, 0.8441, 0.2701], ["N", "2i", 0.1037, 0.0364, 0.6236], ["N", "2i", 0.1831, 0.3897, 0.249], ["N", "2i", 0.199, 0.0812, 0.0242], ["Cl", "2i", 0.1329, 0.6513, 0.9203]]}}, "measured": ["Measured at 100 K: a = 7.444 Å, b = 8.629 Å, c = 12.806 Å, α = 71.20°, β = 87.40° and γ = 83.87° (Bentabed-Ababsa et al., Organic & Biomolecular Chemistry, 2008; COD 7150943). The relaxed volume is 4.3% smaller. In the measured cell, the relaxed fractional coordinates put every atom but H within 0.11 Å of its measured place, and every H within 0.25 Å. A measured place of H is often rough, above all where it was found with X-rays, which hardly see H and put it too near the atom that it is bonded to."], "notes_on_the_results": {"notes": ["DFT reaches this structure both by itself and after a learned potential has taken the relaxation's first steps. No distortion of lower symmetry was looked for, except any that an order of spins or orbitals brings, so the crystal may be unstable against one.", "The strongest bonds, judged by their lengths, form separate C₁₈H₁₀O₃N₃Cl groups, and the shortest contact between those is H–O at 1.78 Å. Between atoms other than H it is O–N at 2.81 Å.", "No moments survive from a start with parallel spins.", "The band gap is indirect, from the zone-boundary point k = (0.5, 0, −0.5) to the zone-boundary point k = (0.5, 0.5, 0.5). The least direct gap lies at the zone-boundary point k = (0.5, 0, −0.5). Here k is in the reciprocal axes of the conventional cell."]}, "run_times": {"relaxation_and_ground_state": ["The learned potential PET-MAD, first guess at the structure, which DFT may not use (70 atoms): 58 s on 4 vCPUs (AMD EPYC).", "r²SCAN+rVV10 single point, 2 runs (70 atoms, 18 k-points, spin-polarised): 36 to 37 s each on 16 vCPUs (Intel Xeon).", "r²SCAN+rVV10 relaxation, 4 runs (70 atoms): from 22 s (18 k-points, 2 steps) to 94 s (12 k-points, 12 steps) on 16 vCPUs (Intel Xeon), summing to 4.3 min.", "r²SCAN+rVV10 single point with band energies, 2 runs (70 atoms, 18 k-points): 24 s (bands at 29 k-points) and 58 s (bands at 96 k-points) on 16 vCPUs.", "Together these used 1.9 vCPU-hours."]}}